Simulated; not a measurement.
{"film": "amorphous In–Ga oxide (In:Ga = 1:2)", "defect": "an oxygen vacancy", "method": "Plane-wave PAW DFT in VASP 6.6.1, with the potentials In_d, Ga_d_GW, Zn, O and H, at 450 eV, in a periodic amorphous cell of about 72 metal atoms, made self-consistent at the one k-point (¼, ¼, ¼). Each run begins with a rough one in PBEsol, which in a charged cell gives a BRMIX warning, as it starts from neutral atoms. Every run is a single point at a structure that r²SCAN relaxed in our DFT code, in a cell that a learned potential had quenched. A defect's structure is a minimum from a search about one site. It needn't be the lowest there, nor its charge the stable one. The cell has one defect for about 100 O, and a uniform background cancels any charge. Its O are matched to the perfect film's by the least movement, which also names any vacant site, and a distance from the defect is from the nearest of that site and its H. The O K edge is the absorption of X-rays by one O's 1s electron, in the dipole approximation, as the mean of three polarisations. The cell is made self-consistent, without spin, with a whole 1s electron or half of one taken from that O and from the cell, in the meta-GGA r²SCAN or LAK. With that density held, the empty levels are found at four special k-points. A line's energy is its level, plus the cost in total energy of the whole hole in the same functional, plus one constant for each method, which puts crystalline ZnO's highest peak at 537.6 eV, the median of seven published spectra, which span 1.1 eV. Lines are Gaussians, 1 eV wide at half height, and there are no vibrations or excitations of a second electron. Everything is for 528 to 548 eV. The edge is where the cross-section first reaches 0.25 Mb, the mean energy is weighted by it, and a peak is a maximum that stands out by 3% of the highest. An initial-state shift is the depth of r²SCAN's 1s level with no hole, less the mean in the perfect cell. For that, the levels of the half of the atoms that lie furthest from the defect are aligned with the perfect cell's. The O is the hydroxyl's, or at a vacancy the one within 4 Å whose level the vacancy changes most, up or down. It's compared with the O at the same site of the perfect film. A film's spectrum would be the mean over all its O. In, Ga and Zn count as bonded to O within 2.65, 2.35 and 2.5 Å, and to H within 2.45, 2.2 and 2.25, and H to O within 1.3.", "film's_making": "The film is modelled by 8 cubic, periodic and stoichiometric cells of 180 atoms, with no surface and no hydrogen of their own. A learned potential cooled each from a melt, at 10 K/ps from 1,900 to 700 K, at no pressure. r²SCAN relaxed the cells to zero pressure, though a cube keeps a shear stress of about 1 GPa, and aged them: it put a vacancy (neutral, and +2) or a proton at each O, or a hydride beside each metal atom, relaxed, undid that and relaxed again, and kept any form that was over 0.04 eV lower with no O–O or metal–metal bond. A wider search can still find lower ones. A sputtered or ALD film isn't made so, and its structure may differ.", "known_errors": "At three sites in r²SCAN with a whole hole, a 3×3×3 mesh in place of the four k-points changed the cross-section by 1% on average, and moved the edge and peaks by at most 0.1 eV, though a faint peak can come or go. No larger cell was tried, and no second code has repeated a spectrum.", "lab_check": "Six measured peaks of crystalline β-Ga₂O₃, In₂O₃ and Mg(OH)₂ were compared with our nearest ones. On the scale that we had fixed beforehand, from the highest peaks of ZnO and MgO, r²SCAN's with a whole hole were 1.0 eV off on average, or 30% of the peaks' spacing, which misses our bar of 15%. That matched different peaks of MgO, so after seeing the spectra we set the scale here on ZnO alone. On it the miss is 0.5 eV (15%) with a whole hole in either functional, which is no fresh test. Half a hole does as well on the oxides, but gives no separate first peak in the hydroxide. The heights weren't checked, and we found no measured spectrum of a film like these or of a defect.", "series": "O K edges: oxygen vacancies in amorphous In–Ga oxide (In:Ga = 1:2)", "cell": {"name": "cell 7, site 89", "atoms_with_no_defect": "In24 Ga48 O108", "side_Å": 13.11, "film's_density_g/cm³": 5.82}, "charge": "0", "metals_about_the_vacant_site_in_the_perfect_film": "Ga3", "atoms_within_4_Å_of_the_defect_or_described_below,_by_their_numbers_in_this_cell,_xyz_in_Å": "the vacant site: 0.00 0.00 0.00; Ga 70: 1.35 -0.20 -0.48; Ga 44: -0.87 -1.14 -0.72; Ga 41: -1.77 1.16 0.95; O 114: -2.22 -0.60 0.58; O 131: 2.12 0.54 1.20; O 162: -0.52 1.39 2.21; O 119: 1.89 1.18 -1.54; O 125: -1.85 1.90 -0.76; O 73: 0.76 -0.97 -2.74; O 76: -0.65 -2.98 -0.44; O 108: -0.15 -1.89 2.45; O 143: -2.12 -0.78 -2.20; O 100: 2.45 -1.79 -0.92; In 23: 0.82 -0.19 3.10; In 9: 0.56 -3.39 1.32; Ga 65: -2.95 0.98 -2.01; O 173: 0.19 3.73 -0.85; Ga 37: 2.52 2.37 1.96", "about_this_form": ["The film doesn't go back once this defect is undone, so its changes include a lasting rearrangement."], "O": "atom 119", "is": "the most changed O within 4 Å", "neighbours_(and_how_many_O_each_metal_has)": "Ga at 1.82 Å (3 O), Ga at 1.89 Å (5 O), In at 2.10 Å (6 O)", "from_the_defect_Å": 2.7, "in_the_perfect_film": "Ga at 1.83 Å (4 O), Ga at 1.93 Å (5 O), In at 2.11 Å (5 O)", "moved_from_there_Å": 0.4, "initial-state_shift_in_r²SCAN_eV": -0.8, "of_which_the_change_from_the_perfect_film_eV": -0.76, "absorption_in_the_perfect_film": {"cross-section_in_Mb_at_every_0.5_eV_from_528_eV": {"r²SCAN, whole hole": "0.00 0.00 0.00 0.00 0.00 0.00 0.01 0.05 0.16 0.34 0.57 0.85 1.11 1.16 0.87 0.59 0.54 0.64 0.75 0.75 0.65 0.60 0.72 0.82 0.74 0.60 0.53 0.49 0.44 0.42 0.43 0.44 0.42 0.40 0.43 0.45 0.38 0.32 0.33 0.36 0.37", "r²SCAN, half a hole": "0.00 0.00 0.00 0.00 0.00 0.01 0.04 0.10 0.19 0.32 0.51 0.69 0.88 1.06 0.99 0.79 0.71 0.79 0.87 0.79 0.66 0.72 0.92 0.99 0.85 0.72 0.69 0.66 0.60 0.56 0.56 0.54 0.49 0.50 0.55 0.51 0.42 0.39 0.41 0.42 0.41", "LAK, whole hole": "0.00 0.00 0.00 0.00 0.00 0.00 0.01 0.05 0.18 0.36 0.59 0.87 1.10 1.12 0.85 0.58 0.53 0.62 0.73 0.72 0.60 0.56 0.68 0.77 0.69 0.56 0.50 0.47 0.43 0.41 0.42 0.43 0.43 0.41 0.44 0.45 0.37 0.31 0.33 0.36 0.36"}, "peaks_in_eV_(and_Mb)": {"r²SCAN, whole hole": "534.3 (1.18), 537.2 (0.77), 539.5 (0.82), 545.3 (0.46)", "r²SCAN, half a hole": "534.6 (1.07), 537.0 (0.87), 539.4 (1.00), 545.0 (0.56)", "LAK, whole hole": "534.3 (1.15), 537.2 (0.74), 539.5 (0.77), 545.3 (0.45)"}, "edge_eV": {"r²SCAN, whole hole": 532.26, "r²SCAN, half a hole": 532.25, "LAK, whole hole": 532.21}, "mean_energy_eV": {"r²SCAN, whole hole": 538.91, "r²SCAN, half a hole": 539.23, "LAK, whole hole": 538.88}}, "absorption_with_the_defect": {"cross-section_in_Mb_at_every_0.5_eV_from_528_eV": {"r²SCAN, whole hole": "0.00 0.00 0.00 0.00 0.01 0.02 0.06 0.11 0.20 0.34 0.49 0.64 0.69 0.62 0.62 0.64 0.65 0.73 0.82 0.80 0.76 0.91 1.06 1.03 0.90 0.72 0.56 0.47 0.42 0.44 0.48 0.48 0.46 0.42 0.37 0.31 0.26 0.27 0.31 0.34 0.34", "r²SCAN, half a hole": "0.00 0.00 0.00 0.01 0.03 0.05 0.10 0.16 0.25 0.35 0.46 0.55 0.57 0.57 0.62 0.65 0.69 0.74 0.77 0.73 0.81 1.01 1.17 1.24 1.21 1.00 0.79 0.65 0.59 0.60 0.58 0.57 0.57 0.54 0.46 0.37 0.33 0.36 0.39 0.40 0.41", "LAK, whole hole": "0.00 0.00 0.00 0.00 0.01 0.03 0.06 0.11 0.20 0.33 0.47 0.63 0.68 0.60 0.60 0.62 0.64 0.74 0.81 0.78 0.75 0.89 1.01 0.97 0.85 0.69 0.54 0.45 0.42 0.43 0.48 0.47 0.45 0.41 0.35 0.30 0.26 0.27 0.31 0.33 0.33"}, "peaks_in_eV_(and_Mb)": {"r²SCAN, whole hole": "533.9 (0.69), 537.1 (0.82), 539.1 (1.07), 543.1 (0.49)", "r²SCAN, half a hole": "539.6 (1.25)", "LAK, whole hole": "533.9 (0.69), 537.1 (0.81), 539.0 (1.01), 543.2 (0.48)"}, "edge_eV": {"r²SCAN, whole hole": 532.2, "r²SCAN, half a hole": 532.01, "LAK, whole hole": 532.21}, "mean_energy_eV": {"r²SCAN, whole hole": 539.06, "r²SCAN, half a hole": 539.44, "LAK, whole hole": 539.04}}, "change_from_the_perfect_film_eV": {"edge": {"r²SCAN, whole hole": -0.07, "r²SCAN, half a hole": -0.24, "LAK, whole hole": 0.0}, "mean energy": {"r²SCAN, whole hole": 0.15, "r²SCAN, half a hole": 0.2, "LAK, whole hole": 0.17}}, "run_times": ["r²SCAN ground state, with core levels and field gradients, in VASP, 2 runs (179 to 180 atoms): 473 to 566 s each on 16 vCPUs (Intel Xeon).", "r²SCAN single point with a core hole, and its absorption at that density, in VASP, 2 runs (179 to 180 atoms): 1,715 to 2,516 s each on 16 vCPUs (Intel Xeon).", "r²SCAN single point with half a core hole, and its absorption at that density, in VASP, 2 runs (179 to 180 atoms): 2,191 to 2,826 s each on 16 vCPUs (AMD EPYC, Intel Xeon).", "LAK single point with a core hole, and its absorption at that density, in VASP, 2 runs (179 to 180 atoms): 2,186 to 2,423 s each on 16 vCPUs (Intel Xeon).", "LAK ground state, with core levels and field gradients, in VASP, 2 runs (179 to 180 atoms): 865 to 935 s each on 16 vCPUs (AMD EPYC, Intel Xeon)."]}